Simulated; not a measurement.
{"series": "Ions by the loss of Me from SiMe2(OMe)ₙ, in the gas", "what_changes": "the number of OMe ligands, n", "about": "These values are gathered from the members' own records, and the series may have further members that aren't given here. A pair of members is compared in the methods that have both. The methods disagree on it if two put it in opposite orders, each by more than any stated margin, and it's otherwise too close to tell if one is within that margin. Signs are counted likewise. A percentage is null where the mean size is within the margin. Agreement between methods doesn't show that they're right.", "quantities": [{"quantity": "the threshold at 0 K of dissociative attachment, with the electron on what is lost, in eV", "methods_and_checks": ["A threshold is the least energy that an electron has to bring for the parts at rest, with no barrier or resonance calculated, and a negative one means that the step gives out energy. Single points in PySCF, in a triple-zeta basis with diffuse functions (quadruple zeta for CCSD(T)), on ωB97X-D3(BJ) structures, with a shared spin–orbit shift and, unless the value is vertical, zero-point energy. A member may never have been made. Each ion has the lowest form that any start reached. Other isomers weren't searched for, and may lie lower. Thresholds of attachment aren't checked against measurements."], "members": [{"member": "e⁻ + SiMe2 → SiMe + CH3⁻", "ωB97M-V": 3.17, "PBE0-D3(BJ)": 3.13, "r²SCAN-D4": 3.04, "B2GP-PLYP-D3(BJ)": 3.11, "CCSD(T)": 3.08}, {"member": "e⁻ + SiMe2(OMe) → SiMe(OMe) + CH3⁻", "ωB97M-V": 2.02, "PBE0-D3(BJ)": 2.4, "r²SCAN-D4": 2.42, "B2GP-PLYP-D3(BJ)": 2.22, "CCSD(T)": 2.1}, {"member": "e⁻ + SiMe2(OMe)2 → SiMe(OMe)2 + CH3⁻", "ωB97M-V": 4.11, "PBE0-D3(BJ)": 3.99, "r²SCAN-D4": 3.88, "B2GP-PLYP-D3(BJ)": 4.03, "CCSD(T)": 4.03}], "agreement": {"margin": 0.05, "all methods": {"on_each_member's_sign": {"agree": 3, "disagree": 0}, "on_each_pair's_order": {"agree": 3, "disagree": 0}}, "PBE0-D3(BJ) against ωB97M-V": {"on_each_member's_sign": {"agree": 3, "disagree": 0}, "on_each_pair's_order": {"agree": 3, "disagree": 0}, "mean_difference": 0.0733, "mean_absolute_difference_as_percent_of_the_mean_size": 5.8, "mean_absolute_difference_in_changes_between_members_as_percent_of_their_mean_size": 23.9}, "r²SCAN-D4 against ωB97M-V": {"on_each_member's_sign": {"agree": 3, "disagree": 0}, "on_each_pair's_order": {"agree": 3, "disagree": 0}, "mean_difference": 0.0133, "mean_absolute_difference_as_percent_of_the_mean_size": 8.2, "mean_absolute_difference_in_changes_between_members_as_percent_of_their_mean_size": 30.1}, "B2GP-PLYP-D3(BJ) against ωB97M-V": {"on_each_member's_sign": {"agree": 3, "disagree": 0}, "on_each_pair's_order": {"agree": 3, "disagree": 0}, "mean_difference": 0.02, "mean_absolute_difference_as_percent_of_the_mean_size": 3.7, "mean_absolute_difference_in_changes_between_members_as_percent_of_their_mean_size": 13.4}, "CCSD(T) against ωB97M-V": {"on_each_member's_sign": {"agree": 3, "disagree": 0}, "on_each_pair's_order": {"agree": 3, "disagree": 0}, "mean_difference": -0.03, "mean_absolute_difference_as_percent_of_the_mean_size": 2.7, "mean_absolute_difference_in_changes_between_members_as_percent_of_their_mean_size": 8.1}}}, {"quantity": "the threshold at 0 K of dissociative ionisation, in eV", "methods_and_checks": ["A threshold is the least energy that an electron has to bring for the parts at rest, with no barrier or resonance calculated, and a negative one means that the step gives out energy. Single points in PySCF, in a triple-zeta basis with diffuse functions (quadruple zeta for CCSD(T)), on ωB97X-D3(BJ) structures, with a shared spin–orbit shift and, unless the value is vertical, zero-point energy. A member may never have been made. Each ion has the lowest form that any start reached. Other isomers weren't searched for, and may lie lower. The check that follows covers only the members that are marked as within it. On 16 measured thresholds of dissociative ionisation (of halomethanes, three hydrides and three carbonyls), ωB97M-V is off by a mean of 0.25 eV (2.1%), which passes the limit of 3% that was set beforehand, as do its trends."], "members": [{"member": "e⁻ + SiMe2 → SiMe⁺ + CH3 + 2 e⁻", "ωB97M-V": 10.01, "PBE0-D3(BJ)": 10.15, "r²SCAN-D4": 10.08, "B2GP-PLYP-D3(BJ)": 10.01, "CCSD(T)": 10.15}, {"member": "e⁻ + SiMe2(OMe) → SiMe(OMe)⁺ + CH3 + 2 e⁻", "ωB97M-V": 10.0, "PBE0-D3(BJ)": 10.1, "r²SCAN-D4": 9.95, "B2GP-PLYP-D3(BJ)": 9.98, "CCSD(T)": 10.14}, {"member": "e⁻ + SiMe2(OMe)2 → SiMe(OMe)2⁺ + CH3 + 2 e⁻", "ωB97M-V": 9.96, "PBE0-D3(BJ)": 9.92, "r²SCAN-D4": 9.8, "B2GP-PLYP-D3(BJ)": 9.84, "CCSD(T)": 10.0}], "agreement": {"margin": 0.05, "all methods": {"on_each_member's_sign": {"agree": 3, "disagree": 0}, "on_each_pair's_order": {"agree": 0, "disagree": 0, "too_close_to_tell": 3}}, "PBE0-D3(BJ) against ωB97M-V": {"on_each_member's_sign": {"agree": 3, "disagree": 0}, "on_each_pair's_order": {"agree": 0, "disagree": 0, "too_close_to_tell": 3}, "mean_difference": 0.0667, "mean_absolute_difference_as_percent_of_the_mean_size": 0.9, "mean_absolute_difference_in_changes_between_members_as_percent_of_their_mean_size": null}, "r²SCAN-D4 against ωB97M-V": {"on_each_member's_sign": {"agree": 3, "disagree": 0}, "on_each_pair's_order": {"agree": 0, "disagree": 0, "too_close_to_tell": 3}, "mean_difference": -0.0467, "mean_absolute_difference_as_percent_of_the_mean_size": 0.9, "mean_absolute_difference_in_changes_between_members_as_percent_of_their_mean_size": null}, "B2GP-PLYP-D3(BJ) against ωB97M-V": {"on_each_member's_sign": {"agree": 3, "disagree": 0}, "on_each_pair's_order": {"agree": 0, "disagree": 0, "too_close_to_tell": 3}, "mean_difference": -0.0467, "mean_absolute_difference_as_percent_of_the_mean_size": 0.5, "mean_absolute_difference_in_changes_between_members_as_percent_of_their_mean_size": null}, "CCSD(T) against ωB97M-V": {"on_each_member's_sign": {"agree": 3, "disagree": 0}, "on_each_pair's_order": {"agree": 0, "disagree": 0, "too_close_to_tell": 3}, "mean_difference": 0.107, "mean_absolute_difference_as_percent_of_the_mean_size": 1.1, "mean_absolute_difference_in_changes_between_members_as_percent_of_their_mean_size": null}}}, {"quantity": "the threshold at 0 K of dissociative attachment, with the electron on what remains, in eV", "methods_and_checks": ["A threshold is the least energy that an electron has to bring for the parts at rest, with no barrier or resonance calculated, and a negative one means that the step gives out energy. Single points in PySCF, in a triple-zeta basis with diffuse functions (quadruple zeta for CCSD(T)), on ωB97X-D3(BJ) structures, with a shared spin–orbit shift and, unless the value is vertical, zero-point energy. A member may never have been made. Each ion has the lowest form that any start reached. Other isomers weren't searched for, and may lie lower. Thresholds of attachment aren't checked against measurements."], "members": [{"member": "e⁻ + SiMe2 → SiMe⁻ + CH3", "ωB97M-V": 2.52, "PBE0-D3(BJ)": 2.16, "r²SCAN-D4": 1.91, "B2GP-PLYP-D3(BJ)": 2.31, "CCSD(T)": 2.3}, {"member": "e⁻ + SiMe2(OMe) → SiMe(OMe)⁻ + CH3", "ωB97M-V": 2.08, "PBE0-D3(BJ)": 2.11, "r²SCAN-D4": 1.99, "B2GP-PLYP-D3(BJ)": 2.12, "CCSD(T)": 2.05}, {"member": "e⁻ + SiMe2(OMe)2 → SiMe(OMe)2⁻ + CH3", "ωB97M-V": 2.92, "PBE0-D3(BJ)": 2.91, "r²SCAN-D4": 2.79, "B2GP-PLYP-D3(BJ)": 2.95, "CCSD(T)": 2.91}], "agreement": {"margin": 0.05, "all methods": {"on_each_member's_sign": {"agree": 3, "disagree": 0}, "on_each_pair's_order": {"agree": 2, "disagree": 1}}, "PBE0-D3(BJ) against ωB97M-V": {"on_each_member's_sign": {"agree": 3, "disagree": 0}, "on_each_pair's_order": {"agree": 2, "disagree": 0, "too_close_to_tell": 1}, "mean_difference": -0.113, "mean_absolute_difference_as_percent_of_the_mean_size": 5.3, "mean_absolute_difference_in_changes_between_members_as_percent_of_their_mean_size": 46.4}, "r²SCAN-D4 against ωB97M-V": {"on_each_member's_sign": {"agree": 3, "disagree": 0}, "on_each_pair's_order": {"agree": 2, "disagree": 1}, "mean_difference": -0.277, "mean_absolute_difference_as_percent_of_the_mean_size": 11.0, "mean_absolute_difference_in_changes_between_members_as_percent_of_their_mean_size": 61.9}, "B2GP-PLYP-D3(BJ) against ωB97M-V": {"on_each_member's_sign": {"agree": 3, "disagree": 0}, "on_each_pair's_order": {"agree": 3, "disagree": 0}, "mean_difference": -0.0467, "mean_absolute_difference_as_percent_of_the_mean_size": 3.7, "mean_absolute_difference_in_changes_between_members_as_percent_of_their_mean_size": 29.8}, "CCSD(T) against ωB97M-V": {"on_each_member's_sign": {"agree": 3, "disagree": 0}, "on_each_pair's_order": {"agree": 3, "disagree": 0}, "mean_difference": -0.0867, "mean_absolute_difference_as_percent_of_the_mean_size": 3.5, "mean_absolute_difference_in_changes_between_members_as_percent_of_their_mean_size": 25.0}}}]}